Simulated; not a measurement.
{"formula": "ZrBr2", "space_group": "P-1", "property": "dielectric response", "method": {"name": "r²SCAN+rVV10 finite displacements for the vibrations and the Born charges, by forces and Berry phases, and HSE06 perturbation theory for the electronic permittivity, at 0 K, in its magnetic order", "program": "dft", "known_error": "In our tests of this method on magnetic insulators in which HSE06 gave a value, most of them with a U, the electronic permittivity was typically 5% from the measured one (12 crystals, whose mean errors reached 10%), and the static one typically 7% (15, many measured at room temperature, whose mean errors reached 21%), but no tested crystal had a moment on a 4d or 5d metal."}, "notes": ["Perturbation theory here doesn't take r²SCAN with spin, so the electronic permittivity is HSE06's, on the same structure.", "The indices and the reflectance, at normal incidence, hold well below the gap and above the vibrations, and the polarisability is by Clausius and Mossotti's relation. A single permittivity is a mean over directions, and the single index and the reflectance follow from the mean electronic permittivity. The principal indices are listed lowest first, and the birefringence is their spread.", "Tensors have x along a and y in the plane of a and b, and a Born tensor is that of the atom at its site's listed position, with a row for each direction of the field. An element's sites are numbered in the structure's order.", "The listed frequencies are harmonic, at Γ and transverse, with each degenerate set given once. Stability away from Γ wasn't calculated.", "The remaining notes are on the crystal's structure and ground state.", "r²SCAN+rVV10 can choose the wrong magnetic order, or give one to a crystal that really has none."], "caution": "Some of these results are doubtful; see the notes after them.", "values": {"static_permittivity": 7.81, "electronic_permittivity": 5.99, "ionic_permittivity": 1.82, "refractive_index": 2.45, "principal_refractive_indices": [2.273, 2.453, 2.605], "birefringence": 0.332, "reflectance_below_the_gap": 0.176, "electronic_polarisability_Å3_per_formula_unit": 12.3, "static_permittivity_tensor": [[7.2, -0.3, -0.71], [-0.3, 8.63, -0.7], [-0.71, -0.7, 7.61]], "electronic_permittivity_tensor": [[5.5, -0.26, -0.35], [-0.26, 6.67, -0.32], [-0.35, -0.32, 5.81]], "born_charges_e": [{"site": "Zr1", "mean": 2.26, "tensor": [[2.23, 0.09, -0.3], [0.24, 1.63, -0.77], [-0.24, -0.3, 2.92]]}, {"site": "Zr2", "mean": 2.2, "tensor": [[1.81, -0.23, -0.09], [-0.5, 2.82, 0.2], [-0.11, -0.12, 1.98]]}, {"site": "Zr3", "mean": 1.38, "tensor": [[2.04, -0.01, 0.31], [0.14, 1.32, 0.25], [0.15, 0.14, 0.78]]}, {"site": "Br1", "mean": -1.26, "tensor": [[-0.49, -0.23, 0.69], [-0.28, -1.13, 0.75], [0.68, 0.66, -2.16]]}, {"site": "Br2", "mean": -0.83, "tensor": [[-0.3, 0.1, 0.29], [0.13, -1.04, -0.44], [0.29, -0.41, -1.14]]}, {"site": "Br3", "mean": -1.11, "tensor": [[-0.94, 0.59, -0.21], [0.82, -2.12, 0.13], [-0.11, 0.01, -0.28]]}, {"site": "Br4", "mean": -1.05, "tensor": [[-2.39, -0.04, -0.05], [-0.07, -0.26, 0.06], [0.26, 0.05, -0.49]]}, {"site": "Br5", "mean": -0.78, "tensor": [[-0.83, 0.08, -0.37], [0.07, -0.29, 0.08], [-0.58, 0.16, -1.22]]}, {"site": "Br6", "mean": -0.81, "tensor": [[-1.12, -0.36, -0.26], [-0.54, -0.94, -0.26], [-0.35, -0.2, -0.38]]}], "infrared_active_frequencies_cm-1": [68, 71, 80, 83, 85, 91, 96, 98, 102, 124, 134, 139, 148, 149, 153, 167, 172, 177, 194, 215, 219, 222, 236, 241], "permittivity_that_each_adds": [0.0, 0.0, 0.02, 0.06, 0.04, 0.03, 0.01, 0.0, 0.01, 0.14, 0.12, 0.04, 0.0, 0.15, 0.07, 0.29, 0.22, 0.1, 0.17, 0.12, 0.05, 0.05, 0.11, 0.01], "other_optical_frequencies_cm-1": [56, 57, 62, 77, 81, 83, 89, 93, 95, 101, 102, 104, 111, 126, 139, 153, 157, 161, 172, 176, 188, 199, 204, 227, 235, 247, 251], "highest_polar_longitudinal_frequency_cm-1": 248}, "structure": {"cell": {"a": 8.362, "b": 8.45, "c": 8.517, "alpha": 107.44, "beta": 107.61, "gamma": 107.09}, "sites": [["Zr", "2i", 0.0339, 0.1042, 0.3046], ["Zr", "2i", 0.1024, 0.3068, 0.0351], ["Zr", "2i", 0.2636, 0.0297, 0.0882], ["Br", "2i", 0.0796, 0.2315, 0.6859], ["Br", "2i", 0.151, 0.4612, 0.3804], ["Br", "2i", 0.2362, 0.6924, 0.0816], ["Br", "2i", 0.3134, 0.9238, 0.7774], ["Br", "2i", 0.379, 0.1473, 0.4501], ["Br", "2i", 0.4558, 0.3762, 0.1496]], "relaxed_in": "r²SCAN+rVV10", "starting_structure": "a calculated one from the Materials Project"}, "ground_state": {"method": "r²SCAN+rVV10", "program": "dft", "energy_above_hull_meV_per_atom": 60, "magnetic_order": "antiferromagnetic", "kind_of_order_is_decided_in_this_method": false}, "notes_on_the_results": {"notes": ["Of the 1.82 that the ions add to the mean permittivity, 0.29 comes from the vibration at 167 cm⁻¹ (kinetic energy 61% Br and 39% Zr), 0.22 from that at 172 cm⁻¹ (55% Br and 45% Zr) and 0.17 from that at 194 cm⁻¹ (62% Zr and 38% Br). The lowest vibration that adds 0.1 or more is at 124 cm⁻¹ (70% Br and 30% Zr), and adds 0.14. The polar vibrations' mean frequency, weighted by what each adds and taken over inverse squares, is 156 cm⁻¹. That leaves out those under 85 cm⁻¹, which together add only 0.08.", "The lowest optical vibration's kinetic energy is 91% Br, and the highest one's 67% Zr and 33% Br.", "Where the gap without exact exchange is narrow or closed, as it is here, HSE06's electronic permittivity can be far off.", "Whether it has a gap depends on its magnetic state, since it is a metal in at least one other that was tried.", "The structure's symmetry forbids piezoelectricity.", "For comparison, the crystal was relaxed again and calculated wholly in PBEsol, with a U of 3.5 eV on Zr, without dispersion forces. Its volume there is 4.5% larger, and its space group is R-3. Its gap on the k-mesh is then 1.41 eV. That gives a mean electronic permittivity of 6.23 and a static one of 8.45, with the lowest vibration at 45 cm⁻¹. That relaxation, and any run in PBEsol with phonons or Berry phases, count in this record's times, but not in its values.", "The remaining notes are on the crystal's structure and ground state.", "The crystal's relaxation began in space group R-3 with 18 atoms in the primitive cell, and didn't keep that symmetry.", "The crystal lies 60 meV per atom above another structure of this formula, one from our own calculations in space group R3m.", "Against the structure on which the magnetic orders were first compared, the lowest one's relaxation strains the crystal by up to 1.2% and shifts atoms by up to 0.23 Å.", "Where a spin is spread over several atoms, as here, the gap in r²SCAN+rVV10 was typically about half of HSE06's in our tests."]}, "run_times": {"this_property": ["r²SCAN+rVV10 finite-difference Γ-point phonons with their ground state (18 atoms, 96 k-points, spin-polarised): 5.2 h on 16 vCPUs (Intel Xeon).", "r²SCAN+rVV10 single point with Berry-phase polarisation, 55 runs (18 atoms, 5×5×5 k-mesh, spin-polarised): 64 s to 5.2 min each on 16 vCPUs, summing to 2.1 h.", "HSE06 single point (18 atoms, 3×3×3 k-mesh, spin-polarised): 2.3 min on 16 vCPUs (Intel Xeon).", "HSE06 DFPT permittivity and Born charges with their ground state (18 atoms, 3×3×3 k-mesh, further k-points of its own for the field's response, spin-polarised): 74 min on 32 vCPUs (Intel Xeon).", "PBEsol+U single point, 3 runs (18 atoms, spin-polarised): from 32 s (18 k-points, light settings) to 93 s (3×3×3 k-mesh) on 4 vCPUs (Intel Xeon), summing to 2.6 min.", "PBEsol+U relaxation, 3 runs (18 atoms, spin-polarised): from 35 s (48 k-points, 4 steps) to 2.4 min (48 k-points, 10 steps) on 16 vCPUs (Intel Xeon), summing to 4.4 min.", "PBEsol+U search for the lowest filling of the orbitals (18 atoms, 8 k-points, spin-polarised, light settings): 77 s on 4 vCPUs (Intel Xeon).", "PBEsol+U single point with band energies, 3 runs (18 atoms, 96 k-points, spin-polarised): from 53 s (bands at 51 k-points) to 1.7 min (bands at 96 k-points) on 16 vCPUs (Intel Xeon), summing to 4.3 min.", "PBEsol+U DFPT Γ-point phonons, permittivity and Born charges with their ground state (18 atoms, 48 k-points, further k-points of its own for the field's response, spin-polarised): 21 min on 16 vCPUs (Intel Xeon).", "Together these used 165 vCPU-hours."]}}